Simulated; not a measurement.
{"formula": "Rb4Ce3PaS8", "space_group": "R-3m", "property": "magnetic ground state among collinear orders", "method": {"name": "r²SCAN+rVV10", "program": "dft", "known_error": "On compounds of Ce, Yb and the actinides in our tests, it told rightly whether a magnet has a net moment or is an antiferromagnet in 29 of 41, and gave moments to 30 of 43 that have no magnetic order. Its competing phases and elements may have used any of our builds. Put on one zero, their energies agreed within 0.13 meV per atom in nine of ten, but about one magnetic run in fifty ended in another state."}, "notes": ["The moments are spins alone, and a site's is that within a sphere whose radius is about 0.4 of its atom's shortest bond.", "The values with spin–orbit coupling rest on a further run, with no atom moved and the spins started along c. All the others leave it out. A small change in Ce's spin doesn't show that the coupling matters little.", "The polarisation is averaged over about 0.1 eV.", "Few compounds of Pa have been made, so a missing competing phase is likelier than usual.", "r²SCAN leaves the 4f electron of trivalent Ce at the Fermi level, which can make an insulator a metal. A partly filled 4f shell has several states in r²SCAN, and a calculation can end in one that is up to 0.1 eV per atom above the lowest.", "A partly filled 5f shell has several states in r²SCAN, and a calculation can end in one that is up to 0.1 eV per atom above the lowest, with another gap and another ranking of the magnetic orders.", "The moments on protactinium are the spins alone, without the orbital moment, which opposes the spin and is usually as large or larger. The real moments on protactinium, and their order, may be quite different, or they may vanish.", "r²SCAN+rVV10 can give a metal moments that are too large, or that the real one lacks, and can choose the wrong order.", "The moment on Ce is the spin alone, without the orbital moment, which opposes the spin and is usually larger."], "caution": "Some of these results are doubtful; see the notes after them.", "structure": {"cell": {"a": 8.416, "c": 22.834}, "sites": [["Rb", "3a", 0, 0, 0], ["Rb", "9e", 0.5, 0, 0], ["Ce", "9d", 0.5, 0, 0.5], ["Pa", "3b", 0, 0, 0.5], ["S", "6c", 0, 0, 0.2339], ["S", "18h", 0.1617, 0.8383, 0.5663]], "relaxed_in": "r²SCAN+rVV10", "starting_structure": "a calculated one from the Alexandria database"}, "values": {"magnetic_order": "ferromagnetic", "kind_of_order_is_decided_in_this_method": true, "net_moment_μB_per_formula_unit": 4.99, "magnetisation_T": 0.12, "site_moments_μB": {"Ce": 1.06, "Pa": 1.17}, "spin_polarisation_at_fermi_level_percent": 93, "with_spin_orbit": {"sizes_of_spin_moments_μB": {"Ce": 1.05, "Pa": 1.03}, "net_spin_moment_μB_per_formula_unit": 4.81}, "without_it_on_the_same_k_points": {"sizes_of_spin_moments_μB": {"Ce": 1.06, "Pa": 1.16}, "net_spin_moment_μB_per_formula_unit": 4.95}, "list_of_orders": [{"order": "parallel spins with another filling of the orbitals", "energy_meV_per_magnetic_atom": -38}, {"order": "spins opposed in 2/3 of the Ce–Ce pairs at 4.21 Å, 2/3 at 8.00 Å and 1/3 of the Ce–Pa pairs at 4.21 Å", "energy_meV_per_magnetic_atom": -33}, {"order": "parallel spins", "energy_meV_per_magnetic_atom": 0}]}, "ground_state": {"method": "r²SCAN+rVV10", "program": "dft", "energy_above_hull_meV_per_atom": 23}, "notes_on_the_results": {"notes": ["By their coarse meshes of k-points, the list's energies can be several meV off.", "This is the lowest state found from 12 collinear starts. The list's distances and energies, per Ce or Pa atom, are from rougher runs with fewer k-points, on the structure relaxed from parallel spins. The lowest of them is this state. The list leaves out further states, from +3.3 up.", "The minority spin has a gap of 3.01 eV, with the Fermi level within 0.05 eV of its upper edge. r²SCAN puts the filled 5f levels of protactinium too high and the empty ones too low, which can close a gap, and then makes its magnetic order and spin polarisation unreliable."]}}